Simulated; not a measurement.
{"formula": "Ba2LaTe3", "space_group": "P-3m1", "property": "optical response and colour of a metal", "method": {"name": "r²SCAN+rVV10", "program": "dft", "known_error": "In our tests on 21 metals, its reflectance near 633 nm missed the measured one by 4 percentage points in the median, but by 19 to 28 in copper, TiN and AuAl₂, and in an earlier test by 38 in VN."}, "notes": ["The spectrum is that of independent particles, without local fields or spin–orbit coupling. The free electrons' damping isn't calculated, but taken as 0.1 eV. The transitions between bands are smeared by 0.1 eV, and their lifetimes, which would smooth peaks and dips, are left out.", "A reflectance is a flat surface's at normal incidence, and the colour is that of its mirror reflection in daylight. They and ε are means over polarisations. The film is free-standing and has that mean ε, and the sunlight is AM1.5G. The sphere is far smaller than the wavelength, and a value for a range is a mean over photon energy. The dip is the lowest clear local minimum from 390 to 750 nm, and its place is only rough.", "r²SCAN+rVV10 misplaces the f levels of La, so the transitions from or to them are unreliable.", "The lowest plasmon is taken as the first energy at which ε₁ rises through zero with an ε₂ under 2, or under 5 if that zero is sharp. The strongest peak of energy loss can lie far higher."], "structure": {"cell": {"a": 4.772, "c": 11.961}, "sites": [["Ba", "2d", "1/3", "2/3", 0.3271], ["La", "1a", 0, 0, 0], ["Te", "1b", 0, 0, 0.5], ["Te", "2d", "1/3", "2/3", 0.8502]], "relaxed_in": "r²SCAN+rVV10", "starting_structure": "a calculated one from the Open Quantum Materials Database"}, "values": {"unscreened_plasma_energy_of_free_electrons_eV": 2.5, "least_unscreened_plasma_energy_over_polarisations_eV": 1.38, "polarisation_of_plasmon_and_onset": "across c", "lowest_plasmon_eV": 1.11, "interband_onset_eV": 0.4, "width_of_clear_window_above_plasmon_eV": 0.0, "reflectance_percent": {"450 nm": 22, "550 nm": 16, "633 nm": 9, "650 nm": 8}, "permittivity_at_633_nm": {"ε1": 3.4, "ε2": 0.45}, "dip_in_reflectance": {"wavelength_nm": 680, "reflectance_percent": 7}, "interband_ε2": {"0.5 eV": 17, "0.75 eV": 7.6, "1 eV": 2.0, "1.25 eV": 2.1, "1.5 eV": 3.1, "2 eV": 0.28, "3 eV": 3.4, "5 eV": 6.7}, "colour_CIELAB": {"L*": 46, "a*": -6, "b*": -14, "C*": 15}, "sunlight_absorbed_by_an_opaque_piece_percent": 75, "daylight_through_a_10_nm_film_percent": 90, "width_of_hyperbolic_range_eV": 0.19, "absorption_of_a_small_sphere_in_water_um2_per_um3": {"400 to 700 nm": 3.4, "700 to 1350 nm": 16}, "mean_interband_ε2_from_800_to_2500_nm": 6.3}, "ground_state": {"method": "r²SCAN+rVV10", "program": "dft", "energy_above_hull_meV_per_atom": 27, "magnetic_order": "none"}, "notes_on_the_results": {"notes": ["The free electrons' plasma energy is 2.50 eV (2.9 across c and 1.4 along c). The plasmon is given for light polarised across c, where the crystal conducts best. With the transitions between bands, the lowest plasmon lies at 1.11 eV, where that polarisation's ε₁ rises through zero and ε₂, with the free electrons' part, is 1.7. By axis, the lowest plasmons are: 1.11 eV across c and 1.18 eV (a zero at 0.25 eV is too damped) along c.", "Up to 8 eV, the mean ε₂ of the transitions between bands has local peaks of 22 at 0.6 eV, 3.3 at 1.4 eV and 8.2 at 5.3 eV. For light polarised across c, the ε₂ of the transitions between bands first reaches 1 at 0.40 eV. It is over 1 at the plasmon, so no clear window, in which it would stay under 1, opens there.", "Between 0.5 and 5 eV, a small sphere of it in water absorbs with its most prominent peak at 0.96 eV, where its cross-section for each volume is 37 μm² per μm³ and ε is −3.2 + 2.1i for the polarisation that absorbs most. The sphere's plasmon needs ε₁ near −3.5 and a small ε₂.", "From 0.3 eV, the lowest energy that is looked at, to 0.49 eV the crystal is hyperbolic: ε₁ is negative for one polarisation and positive for another, and in both larger in size than ε₂. The loss matters least at 0.37 eV, where ε is −46 + 16i across c and 25 + 6.4i along c. Its upper end is set by the positive ε₁, and just beyond it ε is 36 + 41i along c."]}, "run_times": {"this_property": ["r²SCAN+rVV10 single point with independent-particle optics (6 atoms, 243 k-points, 125 bands, k·p interpolation between the k-points): 69 s on 4 vCPUs (AMD EPYC)."]}}